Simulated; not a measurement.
{"formula": "ScPt3", "space_group": "Pm-3m", "property": "surface energy and work function", "of": {"face": "(1 0 0)", "terminations": ["ScPt, with 2 Pt at 1.99 Å beneath it as cut", "2 Pt, with ScPt at 1.99 Å beneath it as cut"]}, "method": {"name": "r²SCAN on a slab", "program": "dft", "known_error": "In our r²SCAN tests, work functions were 0.2 eV too low on average and up to 0.7 (37 faces of 16 crystals), and five elements' mean surface energies within 21% of measurement; compounds' are untested."}, "notes": ["The surface stress is rough: in our test on one face of a metal, it went from 0.8 to 1.9 N/m with the mesh and the thickness.", "The cut breaks 25.3 Pt–Pt (2.81 Å) and 25.3 Sc–Pt (2.81 Å) bonds per nm², for the two new faces together.", "The slab's two sides differ, so its energy and stress are their means, and any pair of numbers is in the order of the terminations.", "The slab is bare and stoichiometric. A learned potential (PET-OMat) chose its cut and starting positions, from which r²SCAN relaxed it, with its middle held. A reconstruction may have been missed, and no other thickness was tried.", "The values leave out spin–orbit coupling."], "values": {"mean_surface_energy_J_per_m2": 2.23, "work_function_eV": [4.47, 5.11], "mean_tensile_surface_stress_averaged_over_directions_N_per_m": 2.0, "outer_atoms_move_out_from_slab_middle_A": [{"Sc": -0.01, "Pt": -0.04}, {"Pt": -0.08}]}, "structure": {"cell": {"a": 3.978}, "sites": [["Sc", "1a", 0, 0, 0], ["Pt", "3c", 0, 0.5, 0.5]], "relaxed_in": "r²SCAN", "starting_structure": "a measured one from the Crystallography Open Database", "slab": {"atoms": 16, "thickness_A": 15.9, "surface_cell": {"a": 3.98, "b": 3.98, "gamma": 90.0}}}, "ground_state": {"method": "r²SCAN", "program": "dft", "energy_above_hull_meV_per_atom": 0, "magnetic_order": "none"}, "notes_on_the_results": {"notes": ["Another cut of this face gives 2.31 J/m²."]}, "run_times": {"this_property": ["The learned potential PET-OMat, first guess at the structure, which DFT may not use (4 atoms): 8 s on 4 vCPUs (Intel Xeon).", "The learned potential PET-OMat, screening and relaxations of candidate slabs, 3 runs (at most 112 atoms): from 23 s (1 face) to 93 s (8 faces) on 16 vCPUs (AMD EPYC), summing to 2.7 min.", "r²SCAN relaxation in a fixed cell, 5 runs (cell with vacuum): from 19 s (28 atoms, 49 k-points, 4 steps) to 62 s (32 atoms, 49 k-points, 5 steps) on 16 vCPUs (AMD EPYC), summing to 3.4 min.", "r²SCAN single point, 4 runs (cell with vacuum): from 20 s (28 atoms, 100 k-points) to 2.1 min (48 atoms, 70 k-points) on 16 vCPUs (AMD EPYC), summing to 4.1 min.", "r²SCAN single point, 6 runs: from 14 s (4 atoms, 3,332 k-points) to 45 s (8 atoms, 1,680 k-points) on 4 vCPUs (AMD EPYC), summing to 3.0 min.", "Together these used 2.9 vCPU-hours.", "These runs were for 5 cuts of its faces together."]}}